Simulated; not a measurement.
{"formula": "TaIrZn", "space_group": "Cmcm", "property": "optical response and colour of a metal", "method": {"name": "r²SCAN", "program": "dft", "known_error": "In our tests on 21 metals, its reflectance near 633 nm missed the measured one by 4 percentage points in the median, but by 19 to 28 in copper, TiN and AuAl₂, and in an earlier test by 38 in VN."}, "notes": ["The spectrum is that of independent particles, without local fields or spin–orbit coupling. The free electrons' damping isn't calculated, but taken as 0.1 eV. The transitions between bands are smeared by 0.1 eV, and their lifetimes, which would smooth peaks and dips, are left out.", "A reflectance is a flat surface's at normal incidence, and the colour is that of its mirror reflection in daylight. They and ε are means over polarisations. The film is free-standing and has that mean ε, and the sunlight is AM1.5G. The sphere is far smaller than the wavelength, and a value for a range is a mean over photon energy.", "The lowest plasmon is taken as the first energy at which ε₁ rises through zero with an ε₂ under 2, or under 5 if that zero is sharp. The strongest peak of energy loss can lie far higher. Over 8 eV ε₁ often grazes zero, so the plasmon can be many eV wide, and another zero could have counted. Its energy hasn't been tested against measurement."], "structure": {"cell": {"a": 4.249, "b": 8.738, "c": 5.064}, "sites": [["Ta", "4c", 0, 0.2885, 0.25], ["Ir", "4c", 0, 0.6101, 0.25], ["Zn", "4a", 0, 0, 0]], "relaxed_in": "r²SCAN", "starting_structure": "a calculated one, made by putting other elements into a structure from the Materials Project or the Crystallography Open Database and relaxing it with the learned potential PET-OMat"}, "values": {"unscreened_plasma_energy_of_free_electrons_eV": 4.36, "least_unscreened_plasma_energy_over_polarisations_eV": 4.09, "polarisation_of_plasmon_and_onset": "along a", "lowest_plasmon_eV": 18.04, "interband_onset_eV": null, "reflectance_percent": {"450 nm": 46, "550 nm": 47, "633 nm": 49, "650 nm": 49}, "permittivity_at_633_nm": {"ε1": 6.5, "ε2": 20}, "interband_ε2": {"0.5 eV": 25, "0.75 eV": 23, "1 eV": 28, "1.25 eV": 22, "1.5 eV": 20, "2 eV": 19, "3 eV": 18, "5 eV": 12}, "colour_CIELAB": {"L*": 74, "a*": 2, "b*": 1, "C*": 2}, "sunlight_absorbed_by_an_opaque_piece_percent": 48, "daylight_through_a_10_nm_film_percent": 25, "width_of_hyperbolic_range_eV": 0.0, "absorption_of_a_small_sphere_in_water_um2_per_um3": {"400 to 700 nm": 11, "700 to 1350 nm": 5.2}, "mean_interband_ε2_from_800_to_2500_nm": 23}, "ground_state": {"method": "r²SCAN", "program": "dft", "energy_above_hull_meV_per_atom": 0, "magnetic_order": "none"}, "notes_on_the_results": {"notes": ["The free electrons' plasma energy is 4.36 eV (4.6 along a, 4.4 along b and 4.1 along c). The plasmon is given for light polarised along a, where the crystal conducts best. That polarisation's ε₁ first rises through zero at 1.45 eV, but with an ε₂ of 19 that is too damped to count as a plasmon. The lowest zero that is sharp, or has little loss, is the plasmon at 18.04 eV.", "Up to 8 eV, the mean ε₂ of the transitions between bands has a local peak of 28 at 1.0 eV. For light polarised along a, the ε₂ of the transitions between bands is already over 1 at 0.3 eV, the lowest energy that is looked at, so no onset is given. A clear window, in which it stays under 1 just above the plasmon, is looked for only where the plasmon lies under 5 eV.", "At 633 nm, depending on the polarisation, it reflects 47% along a, 52% along b and 49% along c, a contrast of 5 points.", "The absorption of a small sphere of it in water has no strong, clear peak between 0.5 and 5 eV, but rises to 40 μm² per μm³ by 5 eV. The sphere's plasmon needs ε₁ near −3.5 and a small ε₂.", "From 4.55 eV to 5.57 eV, ε₁ is negative for one polarisation and positive for another, and that is the widest of several such stretches. But to count as hyperbolic it has to be larger in size than ε₂ in both, and no such range is 0.05 eV wide. Within that stretch it comes nearest at 5.04 eV, where ε is 1.5 + 13i along a, −1.3 + 10i along b and 0.06 + 14i along c."]}, "run_times": {"this_property": ["r²SCAN single point with independent-particle optics (6 atoms, 600 k-points, 300-point k-mesh for the optics, 93 bands, k·p interpolation between the k-points): 82 s on 4 vCPUs (AMD EPYC)."]}}